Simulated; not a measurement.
{"formula": "Ti6IrPt", "space_group": "Pm-3", "property": "Mössbauer parameters", "of": {"nucleus": "193Ir"}, "method": {"name": "r²SCAN", "program": "dft", "known_error": "These runs use the DFT code's usual PAW data, as the ground state did."}, "notes": ["The hyperfine field rests on the calculated magnetic order, leaves out its orbital and dipolar parts, which can be as large, and isn't given as a value. It has hardly been tested at this nucleus, and may be several times off.", "Spin–orbit coupling is left out, which can move the gradients at and beside Ir and Pt. In our tests it moved some heavy elements' by next to nothing, and Bi's in Bi₂Se₃ by over half.", "The gradients are those of the magnetic state, whose order, uneven filling of the orbitals or slight distortion can give a site a gradient or an asymmetry that the structure's symmetry forbids.", "Where the asymmetry is near 1, the signs and Vzz's axis say little."], "caution": "The crystal's structure or ground state is in some doubt; see the notes after the results.", "values": {"sites": {"Ir": {"isomer_shift_mm_per_s": 1.97, "quadrupole_splitting_mm_per_s": 0.08, "Vzz_1e21_V_per_m2": 0.43, "asymmetry": 0.95, "Vzz_axis": "along ⟨100⟩", "contact_hyperfine_field_T": null}}}, "structure": {"cell": {"a": 5.018}, "sites": [["Ti", "6f", 0.2488, 0, 0.5], ["Ir", "1a", 0, 0, 0], ["Pt", "1b", 0.5, 0.5, 0.5]], "relaxed_in": "r²SCAN", "starting_structure": "a calculated one from the Open Quantum Materials Database"}, "ground_state": {"method": "r²SCAN", "program": "dft", "energy_above_hull_meV_per_atom": 0, "magnetic_order": "ferrimagnetic"}, "notes_on_the_results": {"notes": ["The parameters are for atoms at rest. Velocities are for the γ ray of 73 keV. The splitting has the sign of eQVzz, for the ground level's tabulated quadrupole moment Q of +751 mb (Stone, IAEA, INDC(NDS)-0833, 2021).", "At Ir the calculation gives a contact hyperfine field of −9.2 T, counted as positive along the crystal's net spin moment.", "By Löwdin's projections in the DFT code, Ir's d orbitals hold 7.97 electrons, and dxy + dx²−y² − (dxz + dyz)/2 − dz² is 0.00, with z along the axis of Vzz. These counts move charge from anions to cations, so they compare only between sites with like neighbours, and to about 0.03 electron. A positive imbalance makes Vzz more positive, but uneven p orbitals, which aren't counted, often outweigh it.", "The isomer shift is against Ir metal, from the density at the nucleus by a straight line that is fitted to the measured shifts of 7 sites. So few sites make the known error itself unsure, and five of them are complex ions, which we calculated in salts of our own choice.", "The structure's symmetry would allow no gradient at Ir, but the magnetic order, or a distortion too slight to be shown, breaks that symmetry.", "The remaining notes are on the crystal's structure and ground state.", "DFT often gives a metal weak moments that the real one lacks, so this one's may not be real."]}, "run_times": {"this_property": ["r²SCAN single point with electric field gradients (8 atoms, 3,456 k-points, spin-polarised): 8.3 min on 4 vCPUs (Intel Xeon).", "r²SCAN single point with electric field gradients on a coarser k-mesh as a check (8 atoms, 1,458 k-points, spin-polarised): 2.1 min on 4 vCPUs (Intel Xeon).", "r²SCAN single point (8 atoms, 686 k-points, spin-polarised): 37 s on 16 vCPUs (AMD EPYC).", "Together these used 51 vCPU-minutes."]}}